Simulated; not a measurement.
{"fragment": "Hacac", "formula": "C5H8O2", "abbreviations": {"Hacac": "acetylacetone (enol), C5H8O2"}, "face": "CoSi₂(110)", "about": "Part of a network of reactions for the thermal atomic layer deposition of CoSi2 on itself. The slab was cut from the crystal at rev-vdW-DF2's lattice (a = 5.349 Å), and is 7.6 Å thick, with its lowest 60% of atoms held and Co and Si outermost. In rev-vdW-DF2 its surface energy is 16% above that of the lowest face that was tried, (111), at chemical potentials midway between those of the film's equilibria with its two neighbouring solids. In rev-vdW-DF2's tests of this slab with Cl, CO and an adatom, a finer k-mesh than the energies' moved an energy of adsorption by up to 0.03 eV (1.8%), a wider cell (where the site was the same) by 0.02 eV (1.3%), and more held layers by 0.03 eV (1.8%), where the percentages are of those energies' mean size.", "method": "Plane-wave PAW DFT. rev-vdW-DF2 made the structures and vibrations, from starts that learned potentials proposed, and r²SCAN+rVV10, optB88-vdW and RPBE are single points on those structures. optB88-vdW is close kin to rev-vdW-DF2, so their agreement shows little, and RPBE has no dispersion, so it binds large fragments too weakly. A star marks what is adsorbed. Each fragment is alone in its cell on a clean face, where a film that grows is crowded and rough. Energies are electronic, with no zero-point energy unless they say so. The slab is Co30Si60, with its lowest 54 atoms held, in a cell of 1.21 nm² by 25 Å, with a dipole correction. Its k-mesh is 2×2 shifted for structures and 3×3 shifted for energies, which are extrapolated from a Gaussian smearing of 0.2 eV. Each energy had a search for lower electronic states. rev-vdW-DF2's also tested for a magnet, and the other methods have spin only where it found one. Free molecules and solids were relaxed in rev-vdW-DF2 too, in cells and meshes of their own, and each method has one cutoff for them and the slab. Atoms count as bonded within 1.22 times the sum of their covalent radii plus 0.1 Å, and hollows of different stacking aren't told apart. Wavenumbers are with the slab held still, so by the reduced mass the stretch of a bond to one of its atoms is too low, by up to about half where that atom is much the lighter.", "search": "The learned potential PET-MAD relaxed 112 starts, which were made by docking it at random sites. It then tried 96 changes to the lowest. Another learned potential relaxed 144 more starts. DFT relaxed 5 of the proposed structures.", "known_errors": ["Against 9 binding energies of H, O and small molecules on Ru, Rh and Ir, derived from measurements, the mean absolute error was 0.33 eV (29% of the mean size) in rev-vdW-DF2, 0.49 (43%) in r²SCAN+rVV10, 0.33 (29%) in optB88-vdW and 0.29 (25%) in RPBE. In rev-vdW-DF2, all of them were too strong. RPBE's error is mostly that of NH₃ and two alkanes, which it binds too weakly or not at all. In rev-vdW-DF2, 7 differences between them of over 0.2 eV (0.61 on average) were 25% off, and 100% had the right sign. So rev-vdW-DF2 missed our pass mark (0.2 eV and 25%, with differences under 50% off and 85% right in sign). Trends between faces are barely tested. No measured case had a halogen, a precursor or a large ligand, or was on Mo or a compound.", "A random 75 early fragments were searched again, about three times as hard and from another seed. In rev-vdW-DF2 that found a state over 0.1 eV lower (3% of a mean formation energy) in 6 of them, by at most 0.8 eV. The larger ones among them had had about 50 to 65 starts on PET-MAD, where later ones have 112."], "first_starts_that_became_something_else_on_PET-MAD": {"CH3CCHC(CH3)OH* + O*": 2}, "adsorption_energy_eV": {"reaction": "Hacac(g) → Hacac*", "rev-vdW-DF2": -1.58, "r²SCAN+rVV10": -1.91, "optB88-vdW": -1.63, "RPBE": 0.18, "range": "2.09 eV, 158% of their mean size (0.33 eV without RPBE)", "signs": "differ, but only by RPBE's"}, "formation_energy_eV": {"reaction": "5 CH4(g) + 2 H2O(g) → Hacac* + 8 H2(g)", "rev-vdW-DF2": 3.72, "r²SCAN+rVV10": 4.12, "optB88-vdW": 3.6, "RPBE": 6.3, "range": "2.70 eV, 61% of their mean size (0.52 eV without RPBE)", "signs": "agree"}, "desorption": {"about": "Whole, by detailed balance with an ideal gas, assuming that every collision sticks with no barrier, on 15 sites a nm². It may react sooner. The adsorbate's atoms vibrate harmonically on a rigid slab, with imaginary modes and those under 50 cm⁻¹ raised to that, which understates the entropy of what is loosely bound.", "°C": [200, 300, 400], "rev-vdW-DF2_zero_point_change_on_adsorbing_eV": -0.03, "free_energy_of_adsorption_at_10_Pa_eV": {"rev-vdW-DF2": [-0.03, 0.31, 0.63], "r²SCAN+rVV10": [-0.35, -0.02, 0.31], "optB88-vdW": [-0.08, 0.26, 0.58]}, "log10_rate_constant_per_s": {"rev-vdW-DF2": [3.6, 6.6, 8.6], "r²SCAN+rVV10": [0.1, 3.7, 6.1], "optB88-vdW": [3.1, 6.1, 8.2], "range": [3.5, 2.9, 2.5]}, "unbound_at_this_structure_or_too_weakly_bound_for_a_rate_in": ["RPBE"]}, "in_rev-vdW-DF2": {"bonded": "C to 1 Si (×2); O to 1 Si (×2); C to 1 Co", "bonds_to_the_slab_Å": {"C5–Si(s)": [1.95], "O6–Si(s)": [1.75], "C7–Co(s)": [2.06], "C9–Si(s)": [1.95], "O14–Si(s)": [1.88]}, "own_bonds_Å": {"C1–C5": 1.52, "C5–O6": 1.46, "C5–C7": 1.54, "C7–C9": 1.53, "C9–C10": 1.51, "C9–O14": 1.5}, "bader_charge_e": -2.25, "bader_charges_e": {"C1": 0.03, "C5": -0.13, "O6": -1.29, "C7": -0.2, "C9": -0.19, "C10": 0.03, "O14": -1.23}, "work_function_eV": {"clean": 5.09, "with_it": 4.5}, "d_band_centre_of_the_bonded_atoms_when_clean_eV": -1.17, "largest_move_of_a_slab_atom_Å": 0.36, "wavenumbers_cm-1": "122 140 170 182 220 253 262 266 296 359 395 421 454 458 510 602 669 698 764 832 880 940 952 995 1043 1058 1092 1108 1126 1262 1350 1353 1418 1421 1427 1429 1449 2268 2921 2925 2941 2992 2997 3008 3012", "poses_and_their_eV_above_it_on_the_structures_mesh": [["C to 1 Si (×2); O to 1 Si (×2); C to 1 Co", 0.0], ["C to 1 Co (×2); O to 1 Si (×2); C to 1 Si", 0.1], ["C to 1 Si; O to 1 Si; C to 1 Co", 0.17], ["C to 1 Co (×2); O to 1 Si; C to 1 Si; O to 1 Co", 0.31]], "structure_Å": "C1 0.00 0.00 2.83; H2 -0.22 -0.60 3.73; H3 0.97 0.50 2.97; H4 -0.77 0.78 2.72; C5 0.03 -0.88 1.59; O6 -1.29 -1.48 1.42; C7 1.17 -1.91 1.60; H8 1.90 -1.64 2.39; C9 0.98 -3.43 1.63; C10 1.53 -4.12 2.86; H11 2.61 -3.91 2.96; H12 1.41 -5.21 2.78; H13 1.02 -3.76 3.77; O14 -0.46 -3.83 1.50; H15 -0.99 -2.92 1.57; Si(s) 0.57 -0.01 -0.06; Si(s) -2.18 -1.18 -0.06; Co(s) 2.42 -1.50 0.01; Si(s) 1.90 -3.82 -0.05; Si(s) -0.98 -4.66 -0.10"}, "run_times": ["a search for a fragment's poses with the learned potential PET-MAD (105 atoms): 1,328 s on 16 vCPUs (AMD EPYC).", "relaxations with a learned potential, and not DFT (105 atoms): 41 s on one shared H100.", "rev-vdW-DF2 relaxation of a slab, 6 runs (90 to 105 atoms): 25 to 234 s each on 16 vCPUs (AMD EPYC, Intel Xeon).", "rev-vdW-DF2 single point on a slab, with a search for lower electronic states, 4 runs (90 to 105 atoms): 59 to 595 s each on 16 vCPUs (AMD EPYC, Intel Xeon).", "r²SCAN+rVV10 single point on a slab, with a search for lower electronic states, 2 runs (90 to 105 atoms): 132 to 167 s each on 16 vCPUs (AMD EPYC).", "optB88-vdW single point on a slab, with a search for lower electronic states, 2 runs (90 to 105 atoms): 80 to 154 s each on 16 vCPUs (AMD EPYC, Intel Xeon).", "RPBE single point on a slab, with a search for lower electronic states, 2 runs (90 to 105 atoms): 38 to 159 s each on 16 vCPUs (AMD EPYC, Intel Xeon).", "rev-vdW-DF2 force constants of an adsorbate by finite differences in the DFT code, 3 runs (105 atoms): 375 to 822 s each on 16 vCPUs (AMD EPYC, Intel Xeon)."]}